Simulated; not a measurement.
{"formula": "Y3Pd2", "space_group": "P4/mbm", "property": "optical response and colour of a metal", "method": {"name": "r²SCAN", "program": "dft", "known_error": "In our tests on 21 metals, its reflectance near 633 nm missed the measured one by 4 percentage points in the median, but by 19 to 28 in copper, TiN and AuAl₂, and in an earlier test by 38 in VN."}, "notes": ["The spectrum is that of independent particles, without local fields or spin–orbit coupling. The free electrons' damping isn't calculated, but taken as 0.1 eV. The transitions between bands are smeared by 0.1 eV, and their lifetimes, which would smooth peaks and dips, are left out.", "A reflectance is a flat surface's at normal incidence, and the colour is that of its mirror reflection in daylight. They and ε are means over polarisations. The film is free-standing and has that mean ε, and the sunlight is AM1.5G. The sphere is far smaller than the wavelength, and a value for a range is a mean over photon energy.", "The lowest plasmon is taken as the first energy at which ε₁ rises through zero with an ε₂ under 2, or under 5 if that zero is sharp. The strongest peak of energy loss can lie far higher. Over 8 eV ε₁ often grazes zero, so the plasmon can be many eV wide, and another zero could have counted. Its energy hasn't been tested against measurement."], "values": {"unscreened_plasma_energy_of_free_electrons_eV": 2.16, "least_unscreened_plasma_energy_over_polarisations_eV": 1.77, "polarisation_of_plasmon_and_onset": "along c", "lowest_plasmon_eV": 10.51, "interband_onset_eV": null, "reflectance_percent": {"450 nm": 45, "550 nm": 54, "633 nm": 57, "650 nm": 57}, "permittivity_at_633_nm": {"ε1": -4.9, "ε2": 16}, "interband_ε2": {"0.5 eV": 98, "0.75 eV": 53, "1 eV": 36, "1.25 eV": 28, "1.5 eV": 24, "2 eV": 15, "3 eV": 7.7, "5 eV": 6.3}, "plasmonic_quality_−ε1/ε2_at_633_nm": 0.31, "colour_CIELAB": {"L*": 79, "a*": -1, "b*": 9, "C*": 9}, "sunlight_absorbed_by_an_opaque_piece_percent": 41, "daylight_through_a_10_nm_film_percent": 32, "width_of_hyperbolic_range_eV": 0.0, "absorption_of_a_small_sphere_in_water_um2_per_um3": {"400 to 700 nm": 25, "700 to 1350 nm": 5.5}, "mean_interband_ε2_from_800_to_2500_nm": 42}, "structure": {"cell": {"a": 7.746, "c": 4.017}, "sites": [["Y", "2a", 0, 0, 0], ["Y", "4h", 0.1631, 0.6631, 0.5], ["Pd", "4g", 0.3669, 0.8669, 0]], "relaxed_in": "r²SCAN", "starting_structure": "a calculated one from the Open Quantum Materials Database"}, "ground_state": {"method": "r²SCAN", "program": "dft", "energy_above_hull_meV_per_atom": 23, "magnetic_order": "none"}, "notes_on_the_results": {"notes": ["The free electrons' plasma energy is 2.16 eV (1.8 across c and 2.8 along c). The plasmon is given for light polarised along c, where the crystal conducts best. That polarisation's ε₁ first rises through zero at 2.93 eV, but with an ε₂ of 7.9 that is too damped to count as a plasmon. The lowest zero that is sharp, or has little loss, is the plasmon at 10.51 eV.", "Up to 8 eV, the mean ε₂ of the transitions between bands has a local peak of 10 at 4.0 eV. For light polarised along c, the ε₂ of the transitions between bands is already over 1 at 0.3 eV, the lowest energy that is looked at, so no onset is given. A clear window, in which it stays under 1 just above the plasmon, is looked for only where the plasmon lies under 5 eV.", "Between 0.5 and 5 eV, a small sphere of it in water absorbs with its most prominent peak at 2.88 eV, where its cross-section for each volume is 36 μm² per μm³ and ε is −1.5 + 7.7i for the polarisation that absorbs most. By 5 eV that cross-section has risen further, to 84. The sphere's plasmon needs ε₁ near −3.5 and a small ε₂.", "From 7.41 eV to 7.81 eV, ε₁ is negative for one polarisation and positive for another, and that is the widest of several such stretches. But to count as hyperbolic it has to be larger in size than ε₂ in both, and no such range is 0.05 eV wide. Within that stretch it comes nearest at 7.60 eV, where ε is −0.45 + 3.3i across c and 0.51 + 3.2i along c.", "The remaining notes are on the crystal's structure and ground state.", "Another structure of this formula, one from the Materials Project in space group R-3, lies 10 meV per atom below the crystal."]}, "run_times": {"this_property": ["r²SCAN single point with independent-particle optics (10 atoms, 252 k-points, 63-point k-mesh for the optics, 188 bands, k·p interpolation between the k-points): 77 s on 4 vCPUs (AMD EPYC)."]}}